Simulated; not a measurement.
{"material": "amorphous Sb₅₅Te₃₈Se₇", "family": "selector and phase-change alloys", "design": {"base": "Sb", "second": "Te", "second_percent": 38, "third": "Se", "third_percent": 7, "fourth": null, "fourth_percent": 0}, "nominal_atomic_percent": {"Sb": 55.0, "Se": 7.0, "Te": 38.0}, "method": "One cell of this glass, which learned potentials quenched from the melt and DFT then relaxed. One cell's values scatter about the glass's. The melts were cooled under a load, which was chosen to bring six trial glasses near their measured densities. So fast a quench leaves more disorder than a real glass has, and the composition may really crystallise or unmix. VASP then calculated the cells in r²SCAN+rVV10 at one k-point, without spin. A cell counts as relaxed if no force is over 0.15 eV/Å. A learned potential proposes how the ions follow a strain or a field, and directions in which it slides are pinned. That can leave one cell's modulus a fifth too high. The moduli are Voigt's averages, an upper bound. Neighbours are counted within 0.4 Å of the sum of their covalent radii but not across four-membered rings, and their means are over the atoms. The mean bond length averages each kind of bond's median. The formation energy is from the elements' crystals and molecules, whose runs had their own cutoff and k-meshes, with no correction. The electrons' responses are plain r²SCAN's. The spectrum is of independent electrons on a finer mesh, with the empty bands raised by HSE06's shift. Tauc's line is fitted where α is 100,000 to 400,000 per cm. The index is at 1550 nm, from that spectrum alone. The index leaves out the defects' absorption, below the Tauc gap or under 0.25 eV in r²SCAN. A nearly gapless cell's index can be a fifth from the others'.", "check_against_measurements": {"summary": "Against measurements on chalcogenide films and glasses, this method's mean error, and its root-mean-square error in a change, were: density 3% low and 4% (32 cases, and 1 with no value); Young's modulus 14% low and 20% (32 cases); index 7% high and 11% (18 cases); dielectric constant κ 4% high and 24% (8 cases, and 2 with no value); Tauc gap 22% low and 29% (27 cases). Over amorphous materials of all sorts, they were 1% high and 2% for 50 bond lengths, and 1% high and 13% for 53 coordination numbers. Between like materials the Tauc gap did no better than predicting no change. There were too few cases to judge dielectric constant κ. No formation energy or thermal conductivity was compared.", "properties": {"density": {"bar": "met", "least_change_taken_as_resolved": "10%"}, "Young's modulus": {"bar": "missed, with an error in a change of 20%, against a bar of 13% and 44% for predicting no change", "least_change_taken_as_resolved": "22%"}, "refractive index": {"bar": "missed, with an error in a change of 11%, against a bar of 3.5% and 22% for predicting no change", "least_change_taken_as_resolved": "13%"}, "mean bond length": {"bar": "missed, with an error in a change of 2.7% among films, against a bar of 2% and 22% for predicting no change", "least_change_taken_as_resolved": "4%"}, "mean coordination number": {"bar": "missed, with an error in a change of 13% (15% among films), against a bar of 10% and 69% for predicting no change", "least_change_taken_as_resolved": "17%"}}, "failed": {"Tauc gap, between like materials": "an error in a change of 29%, against a bar of 9% and 24% for predicting no change"}}, "atoms_in_the_cell": {"Sb": 56, "Se": 7, "Te": 39}, "density_g_per_cm3": 5.908, "youngs_modulus_gpa": 22.066, "mean_coordination": 2.725, "mean_bond_length_angstrom": 2.882, "formation_energy_ev_per_atom": 0.021, "bulk_modulus_gpa": 18.912, "shear_modulus_gpa": 8.451, "failures": [], "structure_from_the_learned_potential": {"cubic_cell_side_angstrom": 14.886, "positions_angstrom": {"Sb": [[6.662, 11.754, 5.427], [1.238, 2.854, 1.26], [8.347, 0.817, 12.132], [1.299, 4.005, 4.808], [3.28, 0.855, 1.833], [7.68, 12.379, 14.698], [12.592, 8.148, 13.224], [9.682, 7.709, 10.636], [8.02, 6.041, 13.003], [12.052, 4.401, 5.285], [9.03, 10.272, 13.197], [4.721, 9.637, 6.153], [0.276, 1.385, 4.019], [2.727, 7.288, 2.601], [2.691, 3.864, 9.315], [6.415, 13.547, 12.41], [14.713, 3.968, 12.495], [13.695, 4.858, 0.927], [7.517, 9.719, 3.127], [13.884, 10.567, 12.058], [8.366, 2.591, 5.125], [7.328, 0.831, 7.702], [11.55, 4.079, 12.28], [2.493, 12.793, 3.989], [14.599, 9.222, 9.574], [6.23, 8.161, 8.249], [3.549, 13.229, 13.999], [14.742, 2.109, 10.273], [11.071, 9.841, 0.321], [7.843, 11.901, 10.317], [2.97, 11.621, 11.256], [11.591, 14.2, 1.296], [7.257, 5.747, 6.929], [1.477, 0.353, 11.976], [12.221, 6.346, 10.609], [4.66, 4.875, 5.814], [4.848, 0.921, 14.267], [5.267, 13.676, 7.241], [6.947, 5.02, 2.445], [4.798, 3.509, 11.262], [6.585, 3.423, 8.879], [12.61, 13.151, 8.583], [7.213, 8.428, 14.467], [10.04, 5.562, 8.711], [6.564, 4.07, 14.626], [5.137, 11.07, 0.414], [14.408, 6.681, 7.78], [8.331, 10.096, 7.603], [11.403, 10.767, 4.539], [11.014, 9.416, 8.762], [3.346, 7.891, 12.432], [7.128, 0.545, 1.268], [0.059, 10.033, 4.209], [11.541, 0.174, 5.231], [12.626, 14.369, 12.42], [2.058, 14.273, 7.554]], "Se": [[12.279, 1.235, 10.486], [5.459, 11.882, 9.098], [2.464, 11.873, 6.51], [4.467, 2.652, 7.285], [2.96, 4.261, 2.6], [8.541, 2.308, 14.825], [10.1, 14.113, 13.244]], "Te": [[10.375, 12.848, 6.762], [12.851, 12.038, 14.779], [9.042, 14.442, 9.55], [9.617, 11.746, 2.539], [13.263, 1.199, 14.621], [5.641, 6.344, 11.222], [3.135, 0.575, 5.04], [3.273, 6.249, 7.883], [1.575, 10.296, 13.385], [5.336, 10.026, 12.388], [2.422, 3.083, 13.483], [8.882, 7.579, 1.749], [5.885, 2.361, 3.127], [2.107, 10.095, 2.27], [8.975, 3.759, 10.7], [8.921, 0.036, 3.987], [2.552, 9.359, 9.519], [1.114, 5.927, 10.928], [12.803, 8.818, 2.831], [12.493, 2.316, 3.222], [14.82, 7.252, 14.721], [1.483, 13.694, 0.987], [13.103, 13.215, 3.528], [3.81, 0.633, 10.422], [5.216, 12.848, 3.036], [1.265, 7.987, 5.773], [9.573, 4.152, 3.038], [10.773, 5.584, 14.523], [13.909, 10.946, 7.426], [11.185, 11.624, 10.693], [0.56, 13.086, 10.213], [4.142, 6.754, 0.153], [14.149, 3.865, 7.174], [9.206, 8.673, 5.212], [11.914, 7.318, 6.601], [10.529, 2.609, 7.068], [5.254, 7.703, 4.116], [14.305, 0.301, 6.752], [14.344, 5.837, 3.544]]}}, "structure_relaxed_by_dft": {"cubic_cell_side_angstrom": 15.14, "positions_angstrom": {"Sb": [[6.498, 11.835, 5.319], [1.682, 3.192, 1.416], [8.635, 0.764, 12.25], [1.112, 4.015, 5.03], [3.513, 0.969, 1.867], [7.785, 12.502, 14.898], [12.949, 8.37, 13.439], [9.876, 7.813, 10.757], [7.954, 6.145, 13.264], [12.034, 4.357, 5.226], [9.145, 10.414, 13.374], [4.566, 9.73, 6.125], [0.272, 1.312, 4.265], [2.724, 7.231, 2.427], [2.773, 3.969, 9.436], [6.625, 13.801, 12.6], [15.032, 4.085, 12.679], [13.948, 4.95, 0.794], [7.612, 9.833, 3.09], [14.283, 10.769, 12.307], [8.418, 2.42, 5.425], [7.218, 0.917, 8.081], [11.736, 4.197, 12.52], [2.366, 12.99, 3.805], [15.067, 9.182, 9.985], [6.297, 8.506, 8.257], [3.754, 13.561, 14.243], [14.954, 2.085, 10.526], [11.266, 9.972, 0.195], [7.839, 12.211, 10.458], [3.073, 11.871, 11.515], [11.66, 14.425, 1.347], [7.294, 5.995, 7.163], [1.469, 0.345, 12.186], [12.415, 6.464, 10.761], [4.803, 5.071, 5.983], [5.073, 0.988, 14.541], [5.455, 13.906, 7.221], [7.214, 5.218, 2.601], [4.841, 3.594, 11.41], [6.71, 3.671, 9.147], [12.971, 13.095, 8.873], [7.318, 8.585, 14.727], [10.271, 5.586, 8.913], [6.589, 4.248, 15.038], [5.184, 11.236, 0.282], [14.475, 6.856, 7.773], [8.445, 10.322, 7.562], [11.484, 10.803, 4.502], [11.077, 9.54, 8.791], [3.45, 8.101, 12.64], [7.327, 0.687, 1.248], [14.945, 10.147, 4.427], [11.742, 0.076, 5.417], [12.797, 14.578, 12.719], [2.336, 14.453, 7.429]], "Se": [[12.485, 1.292, 10.809], [5.502, 12.243, 9.193], [2.378, 12.072, 6.305], [4.775, 2.784, 7.454], [3.45, 4.653, 2.659], [8.609, 2.518, 15.051], [10.271, 14.253, 13.422]], "Te": [[10.796, 12.975, 7.011], [12.941, 12.27, 15.062], [9.209, 14.651, 9.651], [9.65, 11.889, 2.619], [13.366, 1.081, 15.008], [5.813, 6.5, 11.435], [3.227, 0.812, 5.153], [3.264, 6.39, 7.999], [1.72, 10.494, 13.658], [5.565, 10.115, 12.627], [2.389, 3.251, 13.817], [9.002, 7.605, 1.801], [6.071, 2.408, 3.169], [1.855, 10.437, 2.549], [9.243, 3.834, 11.013], [9.068, 15.041, 4.283], [2.706, 9.628, 9.738], [1.169, 5.955, 11.009], [12.947, 8.936, 2.836], [12.709, 2.258, 3.29], [15.126, 7.414, 14.995], [1.594, 14.178, 0.841], [13.147, 13.41, 3.574], [3.717, 0.865, 10.554], [5.14, 12.987, 3.02], [1.112, 8.033, 5.786], [9.691, 3.914, 3.174], [11.297, 5.612, 14.956], [14.286, 10.845, 7.815], [11.501, 11.62, 10.855], [0.809, 13.317, 10.392], [4.263, 6.947, 0.042], [14.339, 3.996, 7.179], [9.246, 8.813, 5.245], [11.907, 7.335, 6.659], [10.726, 2.649, 7.173], [5.149, 7.771, 4.107], [14.692, 0.311, 6.859], [14.625, 5.854, 3.489]]}}, "run_times": ["melt and quench on a learned NEP in LAMMPS, and an anneal on PET-MAD-S 1.6, 6 runs (98 to 102 atoms): 1,082 to 1,608 s each on 4 vCPUs (AMD EPYC).", "r²SCAN+rVV10 relaxation in VASP, 3 runs (98 to 102 atoms): 667 to 1,516 s each on 16 vCPUs (AMD EPYC, Intel Xeon).", "r²SCAN response to a field in VASP (102 atoms): 3,274 s on 16 vCPUs (Intel Xeon).", "r²SCAN+rVV10 force constants in VASP (102 atoms): 1,073 s on 16 vCPUs (AMD EPYC).", "r²SCAN+rVV10 elastic constants in VASP, 3 runs (98 to 102 atoms): 1,074 to 1,442 s each on 16 vCPUs (AMD EPYC, Intel Xeon).", "HSE06 levels in VASP (102 atoms): 177 s on 16 vCPUs (AMD EPYC).", "r²SCAN optical spectrum in VASP (102 atoms): 394 s on 16 vCPUs (Intel Xeon)."]}